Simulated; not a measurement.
{"formula": "Sr6Pt11Sn12", "space_group": "Ibam", "property": "Mössbauer parameters", "of": {"nucleus": "119Sn"}, "method": {"name": "r²SCAN", "program": "dft", "known_error": "In our tests its isomer shifts missed 27 measured ones by 0.12 mm/s on average, and its splittings were typically a quarter off, and too large for tin(II)."}, "notes": ["The parameters are for atoms at rest. Velocities are for the γ ray of 23.87 keV. The splitting has the sign of eQVzz, for the excited level's tabulated quadrupole moment Q of −132 mb (Stone, IAEA, INDC(NDS)-0833, 2021). A site's number counts its element's sites in the structure's order.", "The isomer shift is against CaSnO₃ or SnO₂, from the density at the nucleus by a straight line that is fitted to the measured shifts of 27 sites. How well it ranks similar crystals hasn't been tested.", "Spin–orbit coupling is left out, which can move the gradients at and beside Pt and Sn. In our tests it moved some heavy elements' by next to nothing, and Bi's in Bi₂Se₃ by over half."], "structure": {"cell": {"a": 6.658, "b": 20.738, "c": 19.756}, "sites": [["Sr", "8j", 0.2307, 0.3789, 0], ["Sr", "16k", 0.2345, 0.1224, 0.1642], ["Pt", "4a", 0, 0, 0.25], ["Pt", "8h", 0, 0, 0.1042], ["Pt", "8i", 0, 0.5, 0.0737], ["Pt", "8j", 0.2361, 0.1832, 0], ["Pt", "16k", 0.2425, 0.3157, 0.1667], ["Sn", "8g", 0, 0.2489, 0.25], ["Sn", "8j", 0.2039, 0.0535, 0], ["Sn", "16k", 0.0131, 0.2504, 0.4171], ["Sn", "16k", 0.2097, 0.4449, 0.1748]], "relaxed_in": "r²SCAN", "starting_structure": "a calculated one from the Materials Project"}, "values": {"sites": {"Sn1": {"isomer_shift_mm_per_s": 1.75, "quadrupole_splitting_mm_per_s": 0.82, "Vzz_1e21_V_per_m2": -9.55, "asymmetry": 0.47, "Vzz_axis": "along b"}, "Sn2": {"isomer_shift_mm_per_s": 1.69, "quadrupole_splitting_mm_per_s": -0.42, "Vzz_1e21_V_per_m2": 5.03, "asymmetry": 0.29, "Vzz_axis": "at 62° to its shortest bond (to Pt)"}, "Sn3": {"isomer_shift_mm_per_s": 1.74, "quadrupole_splitting_mm_per_s": 0.98, "Vzz_1e21_V_per_m2": -11.8, "asymmetry": 0.18, "Vzz_axis": "at 57° to its shortest bond (to Pt)"}, "Sn4": {"isomer_shift_mm_per_s": 1.9, "quadrupole_splitting_mm_per_s": -1.16, "Vzz_1e21_V_per_m2": 13.6, "asymmetry": 0.37, "Vzz_axis": "at 59° to its shortest bond (to Pt)"}}, "mean_isomer_shift_mm_per_s": 1.79}, "ground_state": {"method": "r²SCAN", "program": "dft", "energy_above_hull_meV_per_atom": 0, "magnetic_order": "none"}, "notes_on_the_results": {"notes": ["By Löwdin's projections, Sn1's valence shell holds 1.38 s and 2.69 p electrons, of which the p orbital along the axis of Vzz holds 1.01 electrons, and the two across it 0.84 each on average; Sn3's valence shell holds 1.37 s and 2.71 p electrons, of which the p orbital along the axis of Vzz holds 1.04 electrons, and the two across it 0.83 each on average; Sn4's valence shell holds 1.43 s and 2.70 p electrons, of which the p orbital along the axis of Vzz holds 0.81 electrons, and the two across it 0.95 each on average. These counts move charge from anions to cations, so they compare only between sites with like neighbours, and to about 0.03 electron. In our tests such counts followed large changes of a gradient, but not always those of about 10%. In a few test crystals an s electron was worth about +3.6 mm/s of shift, and a p electron −0.4."]}, "run_times": {"this_property": ["r²SCAN single point with electric field gradients, 2 runs (58 atoms): 65 s (48 k-points) and 85 s (81 k-points) on 16 vCPUs (AMD EPYC).", "r²SCAN single point (58 atoms, 81 k-points): 6.5 min on 16 vCPUs (Intel Xeon).", "Together these used 2.4 vCPU-hours."]}}